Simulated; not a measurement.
{"material": "VRh on diamond(110)", "family": "contacts to diamond", "design": {"semiconductor": "diamond", "face": "(110)", "contact": "VRh", "termination": null}, "name": "VRh on diamond(110)", "semiconductor": "diamond", "semiconductor_face": "(110)", "contact": "VRh", "contact_structure": "relaxed from COD 1523175", "contact_space_group": "P4/mmm", "spin": "none, so any magnetic order is left out", "terminating_element": null, "segregated_element": null, "method": "Periodic cells of alternating semiconductor and contact, each with two interfaces and its own orientation of the contact, which takes the strain. The learned potential PET-MAD chose each cell's endings and arrangement. Our DFT code then relaxed all but the semiconductor's middle in r²SCAN (PAW, 480 eV). A barrier joins r²SCAN's Fermi level to the bulk's HSE06 band edges through the electrostatic potential in that middle, with spin–orbit coupling in the valence edge. It and the interface energy are means of the cell's two interfaces. The interface energy is against the bulk semiconductor and the strained contact, whose strain energy is the learned potential's, at the chemical potentials given, which are in the middle of any range that is left free, and against the pure element for any added atoms. That with no reservoir has each cell at the potentials that favour it least, of those that the two crystals allow. A relaxation has settled once its forces are under 0.12 eV/Å and the next step promises under 0.03 eV, or once they are under 0.35 eV/Å and two steps have gained under 0.03 eV.", "check_against_measurements": {"summary": "This method failed its comparison with measurements on such contacts. Against published hole barriers of 38 contacts on bare or terminated diamond, it was 0.62 eV off (root mean square), and 0.31 eV too high on average. The difference between two contacts or terminations was 0.66 eV off, which ties with the 0.67 eV of predicting none. Compounds and interface energies are unchecked. That comparison came before terminated faces were made to keep their order, and a rerun of most of those cases was no better. The calculated gap is 5.30 eV, against a measured 5.47 (as quoted by Baumann and Nemanich, Journal of Applied Physics 83, 2072, 1998). So these values are this method's, and aren't known to be a real contact's.", "properties": {}}, "notes": ["with one cell, the barrier is that of the arrangement found, and another search could give a different one", "every interface is clean and at 0 K; the search lets the outer 3 to 4 Å of each crystal mix, which for a reactive metal can take up most or all of the contact, as that may be only 11 Å thick", "the search is short and can miss the lowest arrangement, and the barriers have no image lowering or band bending", "the k-mesh is shifted to leave out the zone's centre, so states at a band's very edge aren't sampled; a negative barrier means that the Fermi level lies in the band, and its size is rough", "VASP supplied the band edges' small steps from the k-mesh to the true extrema, and the spin–orbit shift"], "electron_barrier_eV": 4.3, "hole_barrier_eV": 0.99, "hse06_band_gap_eV": 5.3, "interface_energy_J_per_m2": 3.07, "interface_energy_with_no_reservoir_J_per_m2": 3.5, "values_are": "means over the cells", "cells_without_a_result": 0, "barrier_standard_error_eV": 0.14, "barrier_standard_error_is": "from the 0.14 eV by which such a contact's cells usually scatter", "chemical_potentials_against_the_elements_eV": {"C": 0.0, "V": -0.4, "Rh": -0.4}, "cells": [{"contact_face": "(001)", "contact_strains_percent": [3.6, -2.4], "area_angstrom2": 44.8, "formula": "C160Rh24V30", "electron_barrier_eV": 4.3, "hole_barrier_eV": 0.99, "interface_energy_J_per_m2": 3.07, "k_mesh": [4, 4, 1], "largest_force_eV_per_angstrom": 0.33, "relaxation_settled": true, "thickest_mixed_layer_angstrom": 0.0, "contact_atoms": 54, "contact_atoms_over_3.6_angstrom_from_the_semiconductors": 36, "structure_from_the_learned_potential": {"lattice_angstrom": [[-5.035, 3.561, 0.0], [-2.518, -7.121, 0.0], [1.259, 1.769, 36.488]], "species": ["Rh", "Rh", "Rh", "Rh", "Rh", "Rh", "V", "V", "V", "V", "V", "V", "C", "C", "C", "C", "C", "C", "C", "C", "C", "C", "C", "C", "C", "C", "C", "C", "C", "C", "C", "C", "C", "C", "C", "C", "C", "C", "C", "C", "C", "C", "C", "C", "C", "C", "C", "C", "C", "C", "C", "C", "C", "C", "C", "C", "C", "C", "C", "C", "C", "C", "C", "C", "C", "C", "C", "C", "C", "C", "C", "C", "C", "C", "C", "C", "C", "C", "C", "C", "C", "C", "C", "C", "C", "C", "C", "C", "C", "C", "C", "C", "C", "C", "C", "C", "C", "C", "C", "C", "C", "C", "C", "C", "C", "C", "C", "C", "C", "C", "C", "C", "C", "C", "C", "C", "C", "C", "C", "C", "C", "C", "C", "C", "C", "C", "C", "C", "C", "C", "C", "C", "C", "C", "C", "C", "C", "C", "C", "C", "C", "C", "C", "C", "C", "C", "C", "C", "C", "C", "C", "C", "C", "C", "C", "C", "C", "C", "C", "C", "C", "C", "C", "C", "C", "C", "C", "C", "C", "C", "C", "C", "V", "V", "V", "V", "V", "V", "Rh", "Rh", "Rh", "Rh", "Rh", "Rh", "V", "V", "V", "V", "V", "V", "Rh", "Rh", "Rh", "Rh", "Rh", "Rh", "V", "V", "V", "V", "V", "V", "Rh", "Rh", "Rh", "Rh", "Rh", "Rh", "V", "V", "V", "V", "V", "V"], "cartesian_positions_angstrom": [[-5.657, -3.683, -13.203], [-3.145, -2.57, -13.204], [-1.883, -4.906, -13.14], [-0.625, -1.348, -12.76], [-1.904, 1.01, -12.74], [-4.384, -0.146, -12.737], [-2.553, -1.158, -11.221], [-3.746, 2.022, -11.223], [-3.734, -4.186, -11.189], [-5.072, -2.08, -11.18], [-2.511, -6.384, -11.047], [-1.259, -3.434, -11.039], [-5.019, 2.654, -9.453], [-1.273, -1.762, -9.455], [-5.016, -4.497, -9.436], [-3.798, -1.726, -9.438], [-2.513, -4.456, -9.407], [-5.075, -0.905, -9.415], [-3.742, -5.324, -9.415], [-6.304, -1.772, -9.415], [-3.767, 1.798, -9.337], [-2.527, -0.907, -9.338], [-3.784, -2.673, -8.205], [-5.032, -3.553, -8.199], [-1.248, 0.874, -8.19], [-5.052, 0.014, -8.188], [-7.543, -3.554, -8.183], [-2.521, -3.533, -8.176], [-1.268, -2.668, -8.183], [-6.291, -2.685, -8.178], [-2.519, 0.015, -8.163], [-3.783, 0.876, -8.164], [-3.783, -1.777, -6.931], [-5.029, -4.454, -6.926], [-6.301, -1.784, -6.913], [-5.045, -0.89, -6.918], [-2.52, -4.441, -6.92], [-5.03, 2.664, -6.923], [-1.255, -1.778, -6.917], [-3.769, -5.34, -6.922], [-2.515, -0.892, -6.909], [-3.773, 1.774, -6.905], [-5.039, -3.565, -5.664], [-3.786, -2.669, -5.67], [-2.518, -7.125, -5.664], [-1.262, -2.678, -5.663], [-6.297, -2.676, -5.658], [-5.032, 0.004, -5.659], [-2.526, -3.558, -5.66], [-3.768, 0.886, -5.654], [-2.514, -0.009, -5.653], [-1.257, 0.888, -5.663], [-5.035, -4.452, -4.404], [-5.035, -0.892, -4.406], [-2.518, -4.45, -4.405], [-1.255, -1.783, -4.407], [-5.032, 2.668, -4.406], [-3.777, -1.781, -4.407], [-6.294, -1.779, -4.406], [-3.774, 1.778, -4.404], [-2.515, -0.896, -4.398], [-3.776, -5.339, -4.406], [-2.518, 0.0, -3.147], [-3.777, -2.67, -3.147], [-5.036, -3.561, -3.147], [-3.777, 0.89, -3.147], [0.0, 0.0, -3.147], [-1.259, -2.67, -3.147], [-2.518, -3.561, -3.147], [-1.259, 0.89, -3.147], [-5.036, 0.0, -3.147], [-6.294, -2.67, -3.147], [-3.777, -5.341, -1.888], [-2.518, -0.89, -1.888], [-3.777, -1.78, -1.888], [-5.036, -4.451, -1.888], [-6.294, -1.78, -1.888], [-5.036, 2.67, -1.888], [-1.259, -1.78, -1.888], [-2.518, -4.451, -1.888], [-3.777, 1.78, -1.888], [-5.036, -0.89, -1.888], [-2.518, -3.561, -0.629], [-1.259, 0.89, -0.629], [-2.518, 0.0, -0.629], [-3.777, -2.67, -0.629], [-5.036, 0.0, -0.629], [-6.294, -2.67, -0.629], [0.0, 0.0, -0.629], [-1.259, -2.67, -0.629], [-5.036, -3.561, -0.629], [-3.777, 0.89, -0.629], [-1.259, -1.78, 0.629], [-2.518, -4.451, 0.629], [-3.777, -5.341, 0.629], [-2.518, -0.89, 0.629], [-3.777, 1.78, 0.629], [-5.036, -0.89, 0.629], [-6.294, -1.78, 0.629], [-5.036, 2.67, 0.629], [-3.777, -1.78, 0.629], [-5.036, -4.451, 0.629], [0.0, 0.0, 1.888], [-1.259, -2.67, 1.888], [-2.518, -3.561, 1.888], [-1.259, 0.89, 1.888], [-5.036, -3.561, 1.888], [-3.777, 0.89, 1.888], [-5.036, 0.0, 1.888], [-6.294, -2.67, 1.888], [-2.518, 0.0, 1.888], [-3.777, -2.67, 1.888], [-6.294, -1.78, 3.147], [-5.036, 2.67, 3.147], [-1.259, -1.78, 3.147], [-2.518, -4.451, 3.147], [-3.777, -1.78, 3.147], [-5.036, -4.451, 3.147], [-3.777, 1.78, 3.147], [-5.036, -0.89, 3.147], [-3.777, -5.341, 3.147], [-2.518, -0.89, 3.147], [-5.029, -3.562, 4.404], [-2.516, 0.002, 4.406], [-1.257, 0.891, 4.403], [-2.515, -3.56, 4.407], [-1.261, -2.666, 4.406], [-6.287, -2.672, 4.402], [-7.548, -3.558, 4.408], [-5.038, 0.002, 4.404], [-3.776, 0.888, 4.405], [-3.772, -2.667, 4.41], [-5.034, -4.452, 5.657], [-3.775, -5.344, 5.661], [-3.776, 1.778, 5.661], [-5.035, -0.891, 5.66], [-2.516, -4.453, 5.661], [-1.253, -1.781, 5.668], [-6.292, -1.78, 5.658], [-5.031, 2.67, 5.664], [-2.512, -0.888, 5.667], [-3.772, -1.774, 5.669], [-5.03, -3.571, 6.916], [-3.773, -6.232, 6.91], [-5.038, -0.006, 6.919], [-6.289, -2.68, 6.912], [-2.515, -3.569, 6.927], [-2.517, -7.12, 6.922], [-3.786, 0.888, 6.921], [-1.261, -2.671, 6.924], [-3.771, -2.675, 6.922], [-2.522, 0.006, 6.93], [-5.037, -4.477, 8.169], [-3.77, -5.332, 8.166], [-1.265, -1.765, 8.183], [-6.282, -1.79, 8.182], [-5.035, -0.914, 8.173], [-2.5, -4.475, 8.195], [-3.792, 1.79, 8.192], [-5.048, 2.662, 8.181], [-2.525, -0.901, 8.198], [-3.776, -1.779, 8.199], [-1.275, 0.861, 9.337], [-5.02, -3.552, 9.339], [-3.817, 0.868, 9.417], [-2.478, -3.551, 9.417], [-1.251, -2.683, 9.411], [-5.045, -0.001, 9.409], [-2.545, 0.042, 9.436], [-3.751, -2.726, 9.435], [-6.276, -2.703, 9.454], [-2.536, -7.11, 9.454], [-6.294, -1.049, 11.046], [-5.03, 1.901, 11.035], [-2.471, -2.406, 11.19], [-3.819, -0.31, 11.18], [-4.998, -3.319, 11.226], [-1.301, 0.613, 11.225], [-3.128, 1.627, 12.738], [-3.167, -4.338, 12.74], [-6.923, -3.136, 12.755], [-5.662, 0.425, 13.14], [-1.89, -0.799, 13.215], [-4.401, -1.914, 13.214], [-5.109, -3.862, 14.736], [-3.7, -5.972, 14.735], [-4.876, 2.393, 14.726], [-3.699, 0.064, 14.708], [-2.593, -2.777, 14.708], [-6.454, -1.542, 14.725], [-4.399, -1.936, 16.297], [-3.143, -4.337, 16.662], [-6.92, -3.138, 16.708], [-3.143, 1.623, 16.66], [-1.89, -0.778, 16.299], [-5.661, 0.424, 16.288], [-4.933, -3.514, 18.245], [-3.875, -6.321, 18.245], [-5.194, 2.004, 18.246], [-3.833, -0.302, 18.246], [-2.455, -2.412, 18.246], [-6.129, -1.157, 18.246], [-4.396, -1.937, 20.191], [-3.144, -4.338, 19.832], [-6.919, -3.137, 19.784], [-3.142, 1.622, 19.833], [-1.887, -0.779, 20.192], [-5.66, 0.422, 20.204], [-5.106, -3.86, 21.758], [-3.699, -5.976, 21.758], [-4.873, 2.388, 21.765], [-3.697, 0.057, 21.782], [-2.592, -2.776, 21.783], [-6.45, -1.544, 21.764]]}, "structure_relaxed_in_r2scan": {"lattice_angstrom": [[-5.035, 3.561, 0.0], [-2.518, -7.121, 0.0], [1.264, 1.762, 36.546]], "species": ["Rh", "Rh", "Rh", "Rh", "Rh", "Rh", "V", "V", "V", "V", "V", "V", "C", "C", "C", "C", "C", "C", "C", "C", "C", "C", "C", "C", "C", "C", "C", "C", "C", "C", "C", "C", "C", "C", "C", "C", "C", "C", "C", "C", "C", "C", "C", "C", "C", "C", "C", "C", "C", "C", "C", "C", "C", "C", "C", "C", "C", "C", "C", "C", "C", "C", "C", "C", "C", "C", "C", "C", "C", "C", "C", "C", "C", "C", "C", "C", "C", "C", "C", "C", "C", "C", "C", "C", "C", "C", "C", "C", "C", "C", "C", "C", "C", "C", "C", "C", "C", "C", "C", "C", "C", "C", "C", "C", "C", "C", "C", "C", "C", "C", "C", "C", "C", "C", "C", "C", "C", "C", "C", "C", "C", "C", "C", "C", "C", "C", "C", "C", "C", "C", "C", "C", "C", "C", "C", "C", "C", "C", "C", "C", "C", "C", "C", "C", "C", "C", "C", "C", "C", "C", "C", "C", "C", "C", "C", "C", "C", "C", "C", "C", "C", "C", "C", "C", "C", "C", "C", "C", "C", "C", "C", "C", "V", "V", "V", "V", "V", "V", "Rh", "Rh", "Rh", "Rh", "Rh", "Rh", "V", "V", "V", "V", "V", "V", "Rh", "Rh", "Rh", "Rh", "Rh", "Rh", "V", "V", "V", "V", "V", "V", "Rh", "Rh", "Rh", "Rh", "Rh", "Rh", "V", "V", "V", "V", "V", "V"], "cartesian_positions_angstrom": [[-5.676, -3.674, -13.126], [-3.139, -2.554, -13.128], [-1.89, -4.894, -13.206], [-0.631, -1.334, -12.78], [-1.9, 1.022, -12.793], [-4.399, -0.128, -12.795], [-2.522, -1.052, -11.229], [-3.776, 1.947, -11.228], [-3.767, -4.224, -11.165], [-5.048, -2.003, -11.163], [-2.497, -6.371, -11.069], [-1.283, -3.417, -11.068], [-5.029, 2.661, -9.449], [-1.266, -1.758, -9.452], [-5.022, -4.492, -9.426], [-3.792, -1.728, -9.426], [-2.503, -4.443, -9.406], [-5.082, -0.897, -9.414], [-3.734, -5.325, -9.415], [-6.309, -1.782, -9.409], [-3.764, 1.8, -9.33], [-2.533, -0.9, -9.331], [-3.779, -2.672, -8.205], [-5.031, -3.549, -8.203], [-1.248, 0.88, -8.188], [-5.057, 0.02, -8.186], [-7.548, -3.559, -8.182], [-2.517, -3.533, -8.181], [-1.271, -2.659, -8.187], [-6.297, -2.689, -8.181], [-2.517, 0.019, -8.166], [-3.785, 0.878, -8.167], [-3.78, -1.778, -6.927], [-5.033, -4.453, -6.928], [-6.298, -1.781, -6.916], [-5.04, -0.892, -6.928], [-2.522, -4.448, -6.924], [-5.033, 2.664, -6.92], [-1.259, -1.776, -6.916], [-3.775, -5.34, -6.923], [-2.517, -0.89, -6.91], [-3.776, 1.775, -6.902], [-5.033, -3.563, -5.665], [-3.777, -2.673, -5.669], [-2.518, -7.126, -5.663], [-1.261, -2.677, -5.663], [-6.294, -2.678, -5.663], [-5.038, -0.004, -5.662], [-2.52, -3.565, -5.663], [-3.776, 0.884, -5.654], [-2.517, -0.006, -5.656], [-1.258, 0.886, -5.662], [-5.035, -4.453, -4.404], [-5.036, -0.894, -4.405], [-2.519, -4.452, -4.402], [-1.26, -1.783, -4.407], [-5.036, 2.666, -4.403], [-3.777, -1.783, -4.408], [-6.295, -1.782, -4.408], [-3.776, 1.779, -4.404], [-2.518, -0.893, -4.399], [-3.776, -5.341, -4.407], [-2.518, 0.0, -3.147], [-3.777, -2.67, -3.147], [-5.036, -3.561, -3.147], [-3.777, 0.89, -3.147], [0.0, 0.0, -3.147], [-1.259, -2.67, -3.147], [-2.518, -3.561, -3.147], [-1.259, 0.89, -3.147], [-5.036, 0.0, -3.147], [-6.294, -2.67, -3.147], [-3.777, -5.341, -1.888], [-2.518, -0.89, -1.888], [-3.777, -1.78, -1.888], [-5.036, -4.451, -1.888], [-6.294, -1.78, -1.888], [-5.036, 2.67, -1.888], [-1.259, -1.78, -1.888], [-2.518, -4.451, -1.888], [-3.777, 1.78, -1.888], [-5.036, -0.89, -1.888], [-2.518, -3.561, -0.629], [-1.259, 0.89, -0.629], [-2.518, 0.0, -0.629], [-3.777, -2.67, -0.629], [-5.036, 0.0, -0.629], [-6.294, -2.67, -0.629], [0.0, 0.0, -0.629], [-1.259, -2.67, -0.629], [-5.036, -3.561, -0.629], [-3.777, 0.89, -0.629], [-1.259, -1.78, 0.629], [-2.518, -4.451, 0.629], [-3.777, -5.341, 0.629], [-2.518, -0.89, 0.629], [-3.777, 1.78, 0.629], [-5.036, -0.89, 0.629], [-6.294, -1.78, 0.629], [-5.036, 2.67, 0.629], [-3.777, -1.78, 0.629], [-5.036, -4.451, 0.629], [0.0, 0.0, 1.888], [-1.259, -2.67, 1.888], [-2.518, -3.561, 1.888], [-1.259, 0.89, 1.888], [-5.036, -3.561, 1.888], [-3.777, 0.89, 1.888], [-5.036, 0.0, 1.888], [-6.294, -2.67, 1.888], [-2.518, 0.0, 1.888], [-3.777, -2.67, 1.888], [-6.294, -1.78, 3.147], [-5.036, 2.67, 3.147], [-1.259, -1.78, 3.147], [-2.518, -4.451, 3.147], [-3.777, -1.78, 3.147], [-5.036, -4.451, 3.147], [-3.777, 1.78, 3.147], [-5.036, -0.89, 3.147], [-3.777, -5.341, 3.147], [-2.518, -0.89, 3.147], [-5.035, -3.557, 4.4], [-2.516, -0.002, 4.408], [-1.258, 0.891, 4.401], [-2.517, -3.554, 4.404], [-1.259, -2.665, 4.408], [-6.293, -2.669, 4.404], [-7.551, -3.558, 4.403], [-5.034, 0.004, 4.403], [-3.773, 0.89, 4.41], [-3.776, -2.666, 4.41], [-5.036, -4.447, 5.656], [-3.774, -5.335, 5.656], [-3.78, 1.786, 5.662], [-5.032, -0.887, 5.665], [-2.513, -4.446, 5.66], [-1.259, -1.776, 5.67], [-6.292, -1.775, 5.66], [-5.037, 2.675, 5.663], [-2.516, -0.885, 5.671], [-3.772, -1.773, 5.67], [-5.038, -3.56, 6.911], [-3.775, -6.226, 6.905], [-5.034, -0.001, 6.925], [-6.298, -2.675, 6.914], [-2.511, -3.558, 6.928], [-2.524, -7.118, 6.923], [-3.781, 0.891, 6.924], [-1.255, -2.668, 6.924], [-3.773, -2.675, 6.923], [-2.519, 0.007, 6.933], [-5.04, -4.471, 8.166], [-3.772, -5.329, 8.168], [-1.259, -1.761, 8.186], [-6.284, -1.786, 8.183], [-5.034, -0.917, 8.181], [-2.502, -4.469, 8.189], [-3.793, 1.791, 8.191], [-5.045, 2.671, 8.187], [-2.521, -0.901, 8.205], [-3.772, -1.779, 8.203], [-1.275, 0.869, 9.331], [-5.017, -3.553, 9.331], [-3.822, 0.873, 9.417], [-2.471, -3.554, 9.415], [-1.244, -2.669, 9.411], [-5.05, -0.011, 9.408], [-2.534, 0.041, 9.428], [-3.76, -2.721, 9.426], [-6.283, -2.693, 9.447], [-2.523, -7.107, 9.452], [-6.273, -1.042, 11.067], [-5.056, 1.912, 11.069], [-2.504, -2.455, 11.167], [-3.786, -0.237, 11.163], [-5.027, -3.406, 11.228], [-1.26, 0.715, 11.229], [-3.136, 1.637, 12.794], [-3.154, -4.335, 12.793], [-6.92, -3.128, 12.777], [-5.663, 0.431, 13.204], [-1.875, -0.788, 13.128], [-4.412, -1.909, 13.127], [-5.074, -3.856, 14.743], [-3.731, -5.963, 14.742], [-4.886, 2.464, 14.743], [-3.639, 0.062, 14.706], [-2.65, -2.762, 14.707], [-6.436, -1.602, 14.744], [-4.402, -1.922, 16.351], [-3.137, -4.332, 16.665], [-6.921, -3.131, 16.771], [-3.15, 1.631, 16.662], [-1.886, -0.778, 16.348], [-5.662, 0.43, 16.252], [-4.906, -3.491, 18.272], [-3.902, -6.333, 18.272], [-5.182, 1.929, 18.272], [-3.824, -0.293, 18.272], [-2.464, -2.408, 18.272], [-6.14, -1.07, 18.272], [-4.402, -1.924, 20.193], [-3.138, -4.333, 19.88], [-6.921, -3.132, 19.774], [-3.15, 1.63, 19.882], [-1.885, -0.78, 20.195], [-5.662, 0.429, 20.292], [-5.074, -3.858, 21.802], [-3.731, -5.966, 21.802], [-4.886, 2.46, 21.801], [-3.639, 0.059, 21.839], [-2.65, -2.763, 21.838], [-6.436, -1.603, 21.801]]}}], "notes_on_the_results": {"notes": ["the search could add or remove atoms at the chemical potentials given, as if from a reservoir, and the interface energy includes what that gained; had the two crystals been their only source, with pure elements left over, the same cells would give 3.50 J/m², or less if those elements reacted in turn"]}, "run_times": ["structure search with the learned potential PET-MAD, 2 runs (214 to 236 atoms): 1,247 to 1,329 s each on 16 vCPUs (Intel Xeon).", "r²SCAN relaxation in our DFT code (214 atoms): 199 s on 16 vCPUs (AMD EPYC).", "r²SCAN single point in our DFT code (214 atoms): 1,186 s on 16 vCPUs (AMD EPYC)."]}